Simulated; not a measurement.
{"formula": "Ga2Te2S", "space_group": "Cc", "property": "phonon spectrum", "method": {"name": "harmonic phonons by finite displacements in r²SCAN+rVV10", "program": "The DFT code for the forces and phonopy 4.13 for the dynamical matrices, with our own scripts for the force constants, their interpolation and the sums", "known_error": "In our tests of r²SCAN on insulators without moments, the highest optical frequency at Γ, without any longitudinal shift, was typically 1.3% from the measured one (91 crystals) and the entropy at 298 K 1.2% (62), with nine in ten within about 6 and 4%, but one soft polar mode was 30% too low. Those tests had phonopy's usual interpolation, and not this one, which hasn't been tested against measurement. It's least sure for the softest sound waves, which it can make too stiff or too soft, and so for the displacements, above all in layers, chains or molecules."}, "notes": ["The force constants are from frozen waves at 6 distinct wavevectors, on a superlattice that is at least 14 Å across.", "The LO–TO splitting is from Born charges and ε∞ found by perturbation theory with r²SCAN.", "The optical frequencies at Γ are without the shift of the longitudinal modes.", "The sums over the modes are given whether or not the crystal survives to each temperature, and leave out anharmonicity and thermal expansion.", "An instability between the calculated wavevectors could be missed, as could a weak one to a uniform strain.", "The Debye temperature is that of a Debye spectrum with the same mean frequency, and can lie far from the usual one, which rests on the sound waves.", "Wavevectors q are in the reciprocal axes of the conventional cell.", "The values leave out spin–orbit coupling.", "The remaining notes are on the crystal's structure and ground state.", "The gap in r²SCAN+rVV10 is typically 20 to 30% too narrow, by our tests.", "With spin–orbit coupling a gap in r²SCAN+rVV10 is usually too narrow, so it needn't be nearer the real one than the gap without."], "structure": {"cell": {"a": 12.02, "b": 7.522, "c": 7.362, "beta": 120.33}, "sites": [["Ga", "4a", 0, 0.0523, 0], ["Ga", "4a", 0.1761, 0.4029, 0.5117], ["Te", "4a", 0.0285, 0.3959, 0.1026], ["Te", "4a", 0.2111, 0.1152, 0.7153], ["S", "4a", 0.3703, 0.4449, 0.1327]], "relaxed_in": "r²SCAN+rVV10", "starting_structure": "a calculated one from the Open Quantum Materials Database"}, "values": {"has_imaginary_modes": false, "highest_frequency_cm-1": 353, "optical_frequencies_at_gamma_cm-1": [45, 47, 53, 59, 67, 76, 80, 83, 94, 102, 129, 144, 164, 174, 176, 179, 193, 207, 221, 238, 241, 250, 256, 293, 312, 323, 326], "highest_longitudinal_frequency_at_gamma_cm-1": 353, "frequencies_at_zone_boundary_cm-1": {"q = (1/2, 1/2, 0)": [32, 39, 45, 49, 51, 62, 67, 70, 73, 79, 86, 92, 97, 122, 151, 160, 170, 177, 181, 193, 209, 224, 239, 242, 254, 258, 294, 316, 324, 338], "q = (1, 0, 0)": [32, 40, 45, 51, 59, 64, 74, 74, 78, 83, 84, 93, 104, 122, 153, 162, 164, 169, 179, 186, 207, 217, 237, 242, 254, 257, 294, 324, 324, 349], "q = (1/2, 1/2, 1/2)": [33, 41, 48, 52, 58, 59, 64, 70, 78, 84, 88, 100, 110, 112, 152, 159, 167, 172, 186, 188, 211, 219, 236, 243, 250, 253, 308, 313, 328, 334], "q = (1, 0, 1/2)": [37, 37, 45, 45, 57, 57, 68, 68, 74, 74, 93, 93, 105, 105, 160, 160, 176, 176, 184, 184, 216, 216, 237, 237, 250, 250, 314, 314, 334, 334], "q = (0, 0, 1/2)": [38, 38, 46, 46, 51, 51, 80, 80, 82, 82, 95, 95, 118, 118, 147, 147, 172, 172, 185, 185, 210, 210, 240, 240, 250, 250, 309, 309, 334, 334]}, "dispersion_cm-1": {"(ζ, 0, 0)": {"ζ = 0": [0, 0, 0, 46, 47, 53, 59, 67, 76, 80, 84, 95, 102, 129, 144, 164, 176, 177, 181, 193, 207, 221, 238, 241, 250, 257, 293, 312, 323, 353], "ζ = 1/2*": [29, 29, 42, 50, 51, 56, 60, 74, 77, 79, 88, 93, 102, 124, 149, 163, 170, 173, 180, 190, 208, 219, 239, 240, 251, 258, 294, 317, 324, 350], "ζ = 1": [32, 40, 45, 51, 59, 64, 74, 74, 78, 83, 84, 93, 104, 122, 153, 162, 164, 169, 179, 186, 207, 217, 237, 242, 254, 257, 294, 324, 324, 349]}, "(0, ζ, 0)": {"ζ = 0": [0, 0, 0, 45, 48, 53, 61, 67, 76, 80, 83, 95, 102, 132, 144, 164, 174, 179, 185, 195, 207, 226, 238, 242, 256, 263, 293, 312, 325, 326], "ζ = 1/2*": [35, 42, 44, 48, 56, 59, 61, 69, 75, 78, 84, 86, 102, 125, 155, 162, 166, 177, 179, 193, 210, 224, 238, 242, 254, 261, 294, 317, 324, 334], "ζ = 1": [32, 40, 45, 51, 59, 64, 74, 74, 78, 83, 84, 93, 104, 122, 153, 162, 164, 169, 179, 186, 207, 217, 237, 242, 254, 257, 294, 324, 324, 349]}, "(0, 0, ζ)": {"ζ = 0": [0, 0, 0, 47, 47, 53, 59, 67, 76, 80, 83, 95, 102, 129, 144, 164, 176, 177, 183, 193, 208, 221, 240, 241, 250, 256, 306, 312, 323, 338], "ζ = 1/4*": [25, 27, 39, 45, 53, 57, 62, 69, 80, 87, 89, 95, 104, 126, 144, 159, 173, 175, 183, 190, 207, 217, 239, 242, 248, 255, 307, 310, 328, 337], "ζ = 1/2": [38, 38, 46, 46, 51, 51, 80, 80, 82, 82, 95, 95, 118, 118, 147, 147, 172, 172, 185, 185, 210, 210, 240, 240, 250, 250, 309, 309, 334, 334]}}, "density_of_states": {"bin_width_cm-1": 20, "percent_of_modes": [0, 5, 13, 12, 10, 4, 2, 5, 9, 6, 5, 5, 10, 0, 1, 5, 6, 1]}, "mean_frequency_cm-1": 157, "mean_frequency_by_element_cm-1": {"Ga": 165, "Te": 104, "S": 246}, "debye_temperature_of_the_mean_frequency_K": 301, "widest_gap_cm-1": 30, "branch_groups": [{"branches": 14, "range_cm-1": [0, 132], "kinetic_energy_percent": {"Te": 59, "Ga": 34}}, {"branches": 6, "range_cm-1": [144, 195], "kinetic_energy_percent": {"Ga": 44, "Te": 42, "S": 14}}, {"branches": 2, "range_cm-1": [207, 226], "kinetic_energy_percent": {"Ga": 57, "Te": 26, "S": 17}}, {"branches": 4, "range_cm-1": [235, 263], "kinetic_energy_percent": {"Ga": 66, "Te": 18, "S": 17}}, {"branches": 4, "range_cm-1": [293, 353], "kinetic_energy_percent": {"S": 79, "Ga": 20}}], "zero_point_energy_meV_per_atom": 29.1, "vibrational_free_energy_meV_per_atom": {"50 K": 28, "100 K": 22, "200 K": -1, "298 K": -36, "600 K": -184, "1000 K": -440}, "vibrational_entropy_J_per_K_mol_atoms": {"50 K": 6.5, "100 K": 15.5, "200 K": 29.0, "298 K": 38.1, "600 K": 55.0, "1000 K": 67.6}, "isochoric_heat_capacity_J_per_K_mol_atoms": {"50 K": 9.5, "100 K": 16.5, "200 K": 21.9, "298 K": 23.4, "600 K": 24.6, "1000 K": 24.8}, "isochoric_specific_heat_at_298_K_J_per_g_K": 0.275, "mean_on_site_force_constant_N_per_m": {"Ga": 139, "Te": 113, "S": 130}, "rms_displacement_along_one_axis_at_298_K_Å": {"Ga": 0.115, "Te": 0.124, "S": 0.111}, "rms_displacement_along_one_axis_at_0_K_Å": {"Ga": 0.046, "Te": 0.043, "S": 0.054}, "rms_displacement_by_axis_at_298_K_Å": {"Ga": {"a": 0.119, "b": 0.119, "c": 0.11}, "Te": {"a": 0.135, "b": 0.119, "c": 0.137}, "S": {"a": 0.107, "b": 0.127, "c": 0.099}}}, "ground_state": {"method": "r²SCAN+rVV10", "program": "dft", "energy_above_hull_meV_per_atom": 52, "magnetic_order": "none"}, "notes_on_the_results": {"notes": ["For the interpolation, each force constant, apart from the dipoles' part, which is summed by Ewald's method, is shared among its pair's periodic images, with weights that fall as the seventh power of their distance, and the shares are then adjusted to meet Born and Huang's conditions of rotational invariance and zero stress. That leaves the modes at the superlattice's own wavevectors as they were calculated.", "The zone's boundary is listed only where a wave doubles the cell. The softest mode there has 51% of its kinetic energy on Te, 39% on Ga and 10% on S.", "The dispersion's lines are in the reciprocal axes of the conventional cell, and run from Γ up to the wave that doubles the primitive cell. A point with * is interpolated, which is least sure for the lowest branches, and can make a real mode imaginary, or an imaginary one real. At ζ = 0 the longitudinal modes have their shift for that direction.", "The remaining notes are on the crystal's structure and ground state.", "Another structure of this formula, one from OQMD in space group Cc too but with its atoms arranged differently, lies 19 meV per atom below the crystal."]}, "run_times": {"this_property": ["r²SCAN+rVV10 single point (10 atoms, 96 k-points): 33 s on 4 vCPUs (Intel Xeon).", "r²SCAN+rVV10 single point, 137 runs: from 7 s (10 atoms, 96 k-points) to 74 s (20 atoms, 48 k-points) on 16 vCPUs, summing to 46 min.", "r²SCAN DFPT permittivity and Born charges with their ground state (10 atoms, 80 k-points, further k-points of its own for the field's response): 74 s on 16 vCPUs (AMD EPYC).", "phonopy, phonon spectrum and thermal properties from given force constants (10 atoms): 3 s on 4 vCPUs (Intel Xeon).", "phonopy, phonon spectrum and thermal properties from given force constants (10 atoms): 14 s on 1 vCPU (Intel Xeon).", "phonopy, phonon density of states from given force constants (10 atoms): 5 s on 1 vCPU (Intel Xeon).", "phonopy, phonon dispersion from given force constants (10 atoms): 1 s on 1 vCPU (Intel Xeon).", "Together these used 13 vCPU-hours."]}}